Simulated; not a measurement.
{"formula": "Na3Mn2HfS6", "space_group": "C2/m", "property": "altermagnetism and spin splitting", "method": {"name": "r²SCAN", "program": "dft", "known_error": "Its classing of a given order agreed with a second analysis for all 137 antiferromagnets in our tests, so it is as sure as the calculated order and structure."}, "notes": ["These values belong to the calculated collinear order, which may well not be the real one, and another order would have others.", "In the calculated order, spins are opposed in all of the Mn–Mn pairs at 3.70 Å and in none at 3.71 Å. The real crystal's pattern can be another.", "The values leave out spin–orbit coupling.", "The remaining notes are on the crystal's structure and ground state.", "Without a U, r²SCAN can turn an insulating sulfide or selenide with moments into a metal, as r²SCAN did GaV₄S₈ in our tests, though most such metals had no gap in HSE06 either.", "r²SCAN can give a metal moments that are too large, or that the real one lacks, and can choose the wrong order."], "caution": "The crystal's structure or ground state is in some doubt; see the notes after the results.", "values": {"is_altermagnet": false, "largest_spin_moment_within_a_sphere_μB": 4.06}, "structure": {"cell": {"a": 6.533, "b": 10.88, "c": 6.955, "beta": 109.18}, "sites": [["Na", "2a", 0, 0, 0], ["Na", "4g", 0, 0.3344, 0], ["Mn", "4h", 0, 0.1706, 0.5], ["Hf", "2d", 0, 0.5, 0.5], ["S", "4i", 0.2299, 0, 0.7033], ["S", "8j", 0.2276, 0.3314, 0.7186]], "relaxed_in": "r²SCAN", "starting_structure": "a calculated one from the Alexandria database"}, "ground_state": {"method": "r²SCAN", "program": "dft", "energy_above_hull_meV_per_atom": 26, "magnetic_order": "antiferromagnetic", "kind_of_order_is_decided_in_this_method": false}, "notes_on_the_results": {"notes": ["It isn't an altermagnet, since a translation takes one spin's atoms to the other's, which makes the two spins' bands the same at every k-point. None of the orders that were searched is one.", "The remaining notes are on the crystal's structure and ground state.", "The magnetic order is undecided, since the lowest states are too close to rank with confidence.", "The ground state's Fermi level lies about 0.4 eV below a gap of about 1.0 eV, with 2 holes between them for every 24 atoms."]}}